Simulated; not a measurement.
{"formula": "Nb5Ga13", "space_group": "Cmmm", "property": "Bader charges", "method": {"name": "r²SCAN, with Bader's analysis of the density", "program": "our DFT code", "known_error": "In our tests on over 100 crystals, our DFT code's and VASP's mean charges of an element differed by 0.01 e in the median, and by about 0.3 e at most, in perchlorates, where our DFT code's match a calculation with all the electrons."}, "notes": ["Sites are numbered by element in the order of the structure's list, and are given only where an element's atoms differ by 0.05 e or more.", "A Bader charge is not an oxidation state: in a salt it's usually smaller, and in an alloy it also counts how the atoms share the space.", "Our own script averages the atoms' charges, and gives any maximum of the density on a bond between two like atoms of a non-metal or metalloid to those atoms.", "Electrons between the atoms, as in an electride, count as an atom's unless the density has a maximum there."], "values": {"mean_charges_e": {"Nb": 0.75, "Ga": -0.29}, "charges_of_unlike_sites_e": {"Nb1": 0.7, "Nb2": 0.82, "Nb3": 0.71, "Ga1": -0.28, "Ga2": -0.31, "Ga3": -0.23, "Ga4": -0.23, "Ga5": -0.23, "Ga6": -0.22, "Ga7": -0.53}, "mean_basin_volumes_Å3": {"Nb": 15.7, "Ga": 15.9}}, "structure": {"cell": {"a": 3.767, "b": 40.385, "c": 3.757}, "sites": [["Nb", "2a", 0, 0, 0], ["Nb", "4i", 0, 0.2161, 0], ["Nb", "4j", 0, 0.392, 0.5], ["Ga", "2c", 0.5, 0, 0.5], ["Ga", "4i", 0, 0.1116, 0], ["Ga", "4i", 0, 0.3354, 0], ["Ga", "4i", 0, 0.4455, 0], ["Ga", "4j", 0, 0.0547, 0.5], ["Ga", "4j", 0, 0.164, 0.5], ["Ga", "4j", 0, 0.2717, 0.5]], "relaxed_in": "r²SCAN", "starting_structure": "a measured one from the Crystallography Open Database"}, "ground_state": {"method": "r²SCAN", "program": "our DFT code", "energy_above_hull_meV_per_atom": 0, "magnetic_order": "none"}, "run_times": {"this_property": ["Our DFT code, r²SCAN single point with Bader charges (18 atoms, 308 k-points): 22 s on 16 vCPUs (AMD EPYC)."]}}